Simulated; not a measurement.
{"formula": "Pd8In2Ge", "space_group": "Immm", "property": "electric field gradients and quadrupole couplings", "method": {"name": "r²SCAN", "program": "our DFT code", "known_error": "In our tests on 74 crystals, 83 quadrupole couplings of various elements lay typically 10% from the measured ones, and within 25% four times in five, though small ones can be far off."}, "notes": ["The gradients are for atoms at rest. Vzz is the tensor's principal value of largest size. A coupling is the size of eQVzz/h, for the isotope's tabulated quadrupole moment Q (Stone, IAEA, INDC(NDS)-0833, 2021). A site's number counts its element's sites in the structure's order.", "Spin–orbit coupling is left out, which can move the gradients at and beside In. In our tests it moved some heavy elements' by next to nothing, and Bi's in Bi₂Se₃ by over half."], "caution": "Some of these results are doubtful; see the notes after them.", "structure": {"cell": {"a": 4.531, "b": 5.813, "c": 13.522}, "sites": [["Pd", "4g", 0, 0.2496, 0], ["Pd", "4i", 0, 0, 0.1806], ["Pd", "8l", 0, 0.2423, 0.3607], ["In", "4j", 0.5, 0, 0.3174], ["Ge", "2b", 0, 0.5, 0.5]], "relaxed_in": "r²SCAN", "starting_structure": "a calculated one from the Alexandria database"}, "values": {"sites": {"Pd1": {"Vzz_1e21_V_per_m2": 1.62, "asymmetry": 0.94, "isotope": "105Pd", "quadrupole_coupling_size_MHz": 25.8, "highest_NQR_line_MHz": 6.89}, "Pd2": {"Vzz_1e21_V_per_m2": -1.71, "asymmetry": 0.32, "isotope": "105Pd", "quadrupole_coupling_size_MHz": 27.2, "highest_NQR_line_MHz": 8.01}, "Pd3": {"Vzz_1e21_V_per_m2": 3.06, "asymmetry": 0.3, "isotope": "105Pd", "quadrupole_coupling_size_MHz": 48.8, "highest_NQR_line_MHz": 14.4}, "In": {"Vzz_1e21_V_per_m2": -4.27, "asymmetry": 0.08, "Vzz_axis": "along a", "isotope": "115In", "quadrupole_coupling_size_MHz": 79.7, "highest_NQR_line_MHz": 13.3}, "Ge": {"Vzz_1e21_V_per_m2": 9.41, "asymmetry": 0.49, "isotope": "73Ge", "quadrupole_coupling_size_MHz": 44.6, "highest_NQR_line_MHz": 7.28}}}, "ground_state": {"method": "r²SCAN", "program": "our DFT code", "energy_above_hull_meV_per_atom": 58, "magnetic_order": "none"}, "notes_on_the_results": {"notes": ["By Löwdin's projections, In's p orbital along the axis of Vzz holds 0.72 electrons, and the two across it 0.69 each on average. These counts move charge from anions to cations, so they compare only between sites with like neighbours, and to about 0.03 electron. In our tests an imbalance of under 0.2 electron followed the gradient poorly.", "The gradient at Pd1, Pd2 and Pd3 is what is left of large parts that cancel. In our repeats of gradients over 0.3 × 10²¹ V/m² that passed our other checks, our DFT code's and VASP's sizes differed by over a quarter at 3 of 36 sites of Pd and 12 of 55 of Pt.", "At Pd1, Pd2, Pd3 and Ge, a coarser mesh of k-points may change the gradient by up to a quarter, or by 0.04 × 10²¹ V/m² where it is small.", "Where the asymmetry is near 1, Vzz's sign and axis say little."]}, "run_times": {"this_property": ["Our DFT code, r²SCAN single point with electric field gradients (11 atoms, 1,125 k-points): 34 s on 16 vCPUs (Intel Xeon).", "Our DFT code, r²SCAN single point with electric field gradients (11 atoms, 480 k-points): 46 s on 4 vCPUs (Intel Xeon).", "Our DFT code, r²SCAN single point (11 atoms, 480 k-points): 70 s on 4 vCPUs (Intel Xeon).", "Together these used 17 vCPU-minutes."]}}